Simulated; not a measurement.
{"formula": "Li2CdSiS4", "space_group": "Pmn2_1", "property": "point defect", "of": {"defect": "Cd on Li's site"}, "method": {"name": "DD-RSH-CAM supercell at one k-point, with the atoms held where r²SCAN left them after a search in PBEsol, and corrected for its size", "program": "VASP 6.6.1, with our DFT code for the band gap and the permittivities, and pydefect 0.10.1 for the correction"}, "notes": ["Charges from +1 to −1 were calculated, in a supercell of 64 atoms whose images lie 12.0 Å apart. There, at one mean-value k-point, away from Γ, VASP relaxed twelve defect structures with PBEsol, and then, with r²SCAN, the best at each charge that the defect held. A relaxation stops, often at its first step in the second functional, once it is predicted to gain under 4 meV more in the first or 8 meV in the second, and that gain is counted. One that runs out of steps may have up to 50 meV left. The size correction (after Kumagai and Oba) uses a static permittivity of 6.3 to 8.1 by axis.", "Only the nearest neighbours are listed, so longer bonds may be left out.", "The remaining notes are on the crystal's structure and ground state.", "The gap in r²SCAN is typically 20 to 30% too narrow, by our tests."], "caution": "Some of these results are doubtful; see the notes after them.", "structure": {"cell": {"a": 7.662, "b": 6.801, "c": 6.342}, "sites": [["Li", "4b", 0.2457, 0.1702, 0], ["Cd", "2a", 0, 0.3554, 0.4998], ["Si", "2a", 0, 0.6756, 1.0006], ["S", "2a", 0, 0.3761, 0.903], ["S", "2a", 0, 0.6947, 0.3361], ["S", "4b", 0.223, 0.8282, 0.8825]], "relaxed_in": "r²SCAN", "starting_structure": "a calculated one from the Open Quantum Materials Database"}, "values": {"host_band_gap_eV": 4.77, "stable_charges": [1, -1], "transition_levels": [{"charges": "+1/-1", "above_valence_band_eV": 4.35, "below_conduction_band_eV": 0.42}]}, "ground_state": {"method": "r²SCAN", "program": "our DFT code", "energy_above_hull_meV_per_atom": 0, "magnetic_order": "none"}, "notes_on_the_results": {"notes": ["VASP then ran DD-RSH-CAM on three of the defect's structures and on the perfect cell, with the atoms held. Those are the states that were stable in r²SCAN or might become so, and the hybrid hasn't tested any other charge. The valence-band top is the perfect cell's highest level, moved by r²SCAN's step from its k-point to the true top, and the gap of 4.8 eV is DD-RSH-CAM's by our DFT code. DD-RSH-CAM's share of exact exchange falls from 100% at short range to 23% at long range, which is the inverse of the crystal's electronic permittivity, and is half way between at 0.4 Å.", "As the Fermi level rises through the gap, the defect's charge goes from +1 to −1. (+1/−1) lies 4.35 eV above the valence-band top and 0.42 eV below the conduction-band bottom. It takes more than one electron at once (negative U), and there the charge 0 lies 0.13 eV higher.", "Counting from the valence-band top, the study from r²SCAN's energies, in HSE06's gap of 3.9 eV, has (+1/0) at 3.51 eV; (0/−1) unsettled at 3.80 eV. That puts (+1/0) 0.35 eV below HSE06's conduction-band bottom. That study's energy at a charge of 0 isn't plain r²SCAN's, whose self-interaction tends to spread a carrier. The trapped electron's energy is taken from its orbital, as calculated in the same structure without that carrier. Not all of that study's levels are settled.", "At a charge of +1, it has 4 S at 2.54 Å, where Li had 4 S at 2.39 to 2.45 Å. At a charge of −1, it has 3 S at 2.65 to 2.75 Å, 1 Cd at 2.75 Å and 1 Li at 2.84 Å, where Li had 4 S at 2.39 to 2.45 Å (of which 1 S is now 3.38 Å away), and lies 1.2 Å off the site.", "With self-interaction taken out, the study in r²SCAN traps an electron 0.35 eV from the conduction-band bottom, at a charge of 0. Methods can differ by half an eV or more on such a carrier, even on one structure."], "on_the_method": {"known_error": "This sort of defect wasn't checked systematically, but donors' levels deeper than 0.1 eV were 0.4 eV from measured ones on average, and anion vacancies' 0.2 eV."}}, "run_times": {"this_property": ["Our DFT code, r²SCAN DFPT permittivity and Born charges with their ground state (16 atoms, 36 k-points, further k-points of its own for the field's response): 35 s on 16 vCPUs (AMD EPYC).", "Our DFT code, RPA@r²SCAN dielectric matrix at one q-point with its ground state (16 atoms, 2 k-points, 1,379 empty bands, 150 eV screening cutoff): 84 s on 16 vCPUs (Intel Xeon).", "Our DFT code, DD-RSH-CAM single point (16 atoms, 3×3×3 k-mesh): 30 s on 16 vCPUs (AMD EPYC).", "Our DFT code, DD-RSH-CAM's screened stand-in single point with band energies (16 atoms, 3×3×3 k-mesh, bands at 2 k-points): 76 s on 16 vCPUs (Intel Xeon).", "Our DFT code, r²SCAN single point (16 atoms, 36 k-points): 9 s on 4 vCPUs (AMD EPYC 9R45).", "Our DFT code, HSE06 single point with band energies (16 atoms, 3×3×3 k-mesh, bands at 2 k-points): 56 s on 16 vCPUs (AMD EPYC).", "Our DFT code, r²SCAN single point with band energies (16 atoms, 64 k-points, bands at 4 k-points): 23 s on 4 vCPUs (AMD EPYC).", "Our DFT code, r²SCAN DFPT Γ-point phonons, permittivity and Born charges with their ground state (16 atoms, 36 k-points, further k-points of its own for the field's response): 6 s on one H100 GPU.", "pydefect, finite-size charge corrections, 21 runs: 1 to 3 s each on 4 vCPUs (AMD EPYC), summing to 42 s.", "Its runs, timed or not, include those on the perfect crystal, and the semilocal search for the defect's structures."]}}